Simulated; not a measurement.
{"formula": "Y2PtS", "space_group": "R-3m", "property": "Bader charges", "method": {"name": "r²SCAN, with Bader's analysis of the density", "program": "our DFT code", "known_error": "In our tests on over 100 crystals, our DFT code's and VASP's mean charges of an element differed by 0.01 e in the median, and by about 0.3 e at most, in perchlorates, where our DFT code's match a calculation with all the electrons."}, "notes": ["A Bader charge is not an oxidation state: in a salt it's usually smaller, and in an alloy it also counts how the atoms share the space.", "Our own script averages the atoms' charges, and gives any maximum of the density on a bond between two like atoms of a non-metal or metalloid to those atoms.", "Electrons between the atoms, as in an electride, count as an atom's unless the density has a maximum there.", "The values leave out spin–orbit coupling."], "values": {"mean_charges_e": {"Y": 1.82, "Pt": -2.08, "S": -1.56}, "mean_basin_volumes_Å3": {"Y": 15.2, "Pt": 33.2, "S": 28.6}}, "structure": {"cell": {"a": 3.922, "c": 20.757}, "sites": [["Y", "6c", 0, 0, 0.2518], ["Pt", "3a", 0, 0, 0], ["S", "3b", 0, 0, 0.5]], "relaxed_in": "r²SCAN", "starting_structure": "a calculated one from the Alexandria database"}, "ground_state": {"method": "r²SCAN", "program": "our DFT code", "energy_above_hull_meV_per_atom": 83, "magnetic_order": "none"}, "notes_on_the_results": {"notes": ["The remaining notes are on the crystal's structure and ground state.", "Another structure of this formula, one from Alexandria in space group Cmcm, lies 79 meV per atom below the crystal."]}, "run_times": {"this_property": ["Our DFT code, r²SCAN single point with Bader charges (4 atoms, 2,704 k-points): 30 s on 4 vCPUs (Intel Xeon)."]}}